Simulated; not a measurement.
{"formula": "Ba2O(SO4)", "space_group": "C2/m", "property": "lattice thermal conductivity", "of": {"temperature_K": 600}, "method": {"name": "the phonons' Boltzmann equation with three-phonon, four-phonon and isotope scattering, and wave-like tunnelling between branches, on forces from r²SCAN", "program": "The DFT code, phono3py 4.13 and FourPhonon 1.3, with our own scripts for the force constants", "known_error": "In our tests near 300 K, some in PBEsol, crystals that were too anharmonic for this method or had imaginary modes came out at 0.3 to 4 times the measured value."}, "notes": ["The crystal is taken as perfectly ordered, and any mixing of its elements on one kind of site, as in a solid solution, would usually lower the conductivity, and greatly if their masses differ widely.", "An element's sites are numbered in the order in which the structure lists them.", "Wavevectors q are in the reciprocal axes of the conventional cell.", "The remaining notes are on the crystal's structure and ground state.", "The gap in r²SCAN is typically 20 to 30% too narrow, by our tests."], "caution": "Some of these results are doubtful; see the notes after them.", "values": {"conductivity_W_per_m_K": null}, "structure": {"cell": {"a": 14.367, "b": 5.845, "c": 7.504, "beta": 116.17}, "sites": [["Ba", "4i", 0.0224, 0, 0.2736], ["Ba", "4i", 0.3473, 0, 0.8906], ["S", "4i", 0.3315, 0, 0.3525], ["O", "4g", 0, 0.2479, 0], ["O", "4i", 0.221, 0, 0.3153], ["O", "4i", 0.3995, 0, 0.5679], ["O", "8j", 0.1489, 0.2918, 0.7412]], "relaxed_in": "r²SCAN", "starting_structure": "a calculated one from the Open Quantum Materials Database"}, "ground_state": {"method": "r²SCAN", "program": "dft", "energy_above_hull_meV_per_atom": 28, "magnetic_order": "none"}, "notes_on_the_results": {"notes": ["The conductivity isn't settled, since at 600 K the calculated widths of its phonons are on average 52.7% of their frequencies, counting none as over 100%, and we trust this perturbation theory only up to 8%. Without four-phonon scattering, whose calculated rates are unsure once they are so high, the mean width would be 9.9%. The fitted force constants give no imaginary phonon.", "The solution itself came to 1.03 W/(m K), as a mean over directions. That and the figures below may be far off, and count as no values. In our tests, crystals that were too anharmonic mostly came out at 0.4 to 0.9 times their measured conductivities, but CuI at 4 times. The force constants were fitted to the forces in 86 randomly displaced supercells, with Born charges found by perturbation theory with r²SCAN.", "By direction, the solution came to 0.82 W/(m K) along a, 1.22 along b and 0.99 along c, and its principal values are 0.82, 1.05 and 1.22. The lowest lies 4° from a.", "The heat capacity is 2.10 MJ/(m³ K). In displacements as large as classical thermal motion's, the cubic forces are 19% of the harmonic ones. The strongest bonds set that figure, which says little of a loosely held atom. Over all the modes, most of which carry little heat, the phonons' widths are on average 52.7% of their frequencies, and would be 9.9% without four-phonon scattering. Four-phonon collisions make 31% of the scattering of those that carry the heat.", "Half of the heat is carried by phonons below 343 cm⁻¹, and nine tenths below 450, in a spectrum that reaches 1190 and whose widest gap runs from 613 to 968. Half is carried by free paths of over 0.95 nm, in modes that hold 1.7% of the heat capacity. Half is carried by phonons that are faster than 2.7 km/s, and half by those that live longer than 0.26 ps. These medians follow whichever modes still carry the heat, so more scattering can raise them.", "By frequency, in steps of 50 cm⁻¹ from zero, the shares of the heat are 17, 2, 2, 3, 0, 4, 28, 14, 20 and 8%, with 2% above 500. By branch, counted from the lowest at each wavevector, the first 6 carry 7, 7, 3, 0, 0 and 0%, and the other 42 together 82%.", "These are the 8 modes with the largest shares of the heat on this mesh of 378 wavevectors, each with its number of equivalent wavevectors, its frequency, speed and lifetime, and their joint share: branch 27 at q = (0, 1/9, 1/7), ×4, 332 cm⁻¹, 9.1 km/s, 0.21 ps, 1.9%; branch 3 at q = (0, 1/9, 0), ×2, 25 cm⁻¹, 3.8 km/s, 1.2 ps, 1.4%; branch 2 at q = (0, 0, 1/7), ×2, 15 cm⁻¹, 2.5 km/s, 2.5 ps, 1.4%; branch 27 at q = (1/3, 1/9, −1/7), ×4, 323 cm⁻¹, 6.8 km/s, 0.21 ps, 1.1%; branch 1 at q = (1/3, 0, 0), ×2, 15 cm⁻¹, 1.7 km/s, 3.4 ps, 1.1%; branch 27 at q = (0, 1/9, 2/7), ×4, 313 cm⁻¹, 5.6 km/s, 0.30 ps, 1.0%; branch 27 at q = (1/3, 1/9, −2/7), ×4, 314 cm⁻¹, 5.7 km/s, 0.29 ps, 1.0%; branch 27 at q = (1/3, 1/9, 0), ×4, 323 cm⁻¹, 6.7 km/s, 0.20 ps, 1.0%. The modes nearest Γ also stand for the longer waves that the mesh misses, so their shares, and those of the lowest frequencies, depend on the mesh. The four-phonon rates are sampled at random, so the lifetime and share of a mode that is scattered mostly that way can be far off.", "It would be 23% higher without four-phonon scattering, the same with one isotope of each element, and the same by relaxation times. Tunnelling between modes gives 85% of it, or 0.88 W/(m K), which is left out of the shares of the heat above. In grains of 100 nm, whose walls scatter every phonon, it is 1.03 W/(m K), or 100% as much. That includes 0.88 W/(m K) of tunnelling, which was calculated again with the walls' scattering added to the modes' widths. Of the heat in those grains, tunnelling aside, half is carried below 343 cm⁻¹ and nine tenths below 450, and the lowest three branches carry 17%. With tunnelling, the conductivity within such a grain is 0.82 W/(m K) along a, 1.21 along b and 0.99 along c. Tunnelling isn't calculated again for the mean values without four-phonon scattering and with one isotope of each element, but is held at 0.88 W/(m K).", "By the fitted force constants, the lowest optical mode at Γ is 47 cm⁻¹, with 81% of its kinetic energy on Ba (52% on Ba2 and 29% on Ba1) and 18% on O; and the lowest mode of the waves that double the cell, at q = (0, 0, 1/2), is 14 cm⁻¹, moving the atoms mostly along b, with 83% of its kinetic energy on Ba (43% on Ba1 and 40% on Ba2) and 15% on O (10% on O4). Under 40 cm⁻¹ the fit can be off by tens of cm⁻¹, and can hide a weak instability. A mode can be low because its atoms are heavy, so these shares needn't show which atom is held most loosely.", "At 600 K its phonons are strongly damped. Heat then also shifts their frequencies, which is left out, and can change the value by a third or more. The widths and the four-phonon share may be too high, and the conductivity too low, since the crystal has stiff bonds, with phonons up to 1190 cm⁻¹, and where such bonds swing, as in a molecular ion, this method can overstate four-phonon scattering.", "In its harmonic spectrum, by frozen waves, a mode at Γ or on the zone's boundary is too soft, beside the calculation's noise, to be sure of its frequency or that it's real."]}, "run_times": {"this_property": ["Drawing of randomly displaced supercells: 1 s on 4 vCPUs (AMD EPYC).", "r²SCAN single point, 68 runs: from 8 s (64 atoms, 4 k-points) to 22 s (80 atoms, 9 k-points) on 16 vCPUs (AMD EPYC), summing to 13 min.", "r²SCAN single point, 22 runs: from 11 s (48 atoms, 3 k-points) to 25 s (80 atoms, 2 k-points) on 4 vCPUs (AMD EPYC), summing to 6.7 min.", "r²SCAN DFPT permittivity and Born charges with their ground state (16 atoms, 36 k-points, further k-points of its own for the field's response): 17 s on 16 vCPUs (AMD EPYC).", "phono3py and FourPhonon, phonon Boltzmann transport with three-phonon scattering and randomly sampled four-phonon processes, after a fit of force constants to given forces (16 atoms, 378 three-phonon q-points): 5.3 min on 16 vCPUs (AMD EPYC).", "Together these used 5.4 vCPU-hours."]}}